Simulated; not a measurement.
{"formula": "VFe3As4", "space_group": "Pm", "property": "orbital make-up of the electronic states", "method": {"name": "r²SCAN, with Löwdin's projections of the states", "program": "our DFT code", "known_error": "In our tests on 61 crystals, our DFT code and VASP agreed within 0.05 eV on a centre and 1 point on a share nine times in ten, but another choice of orbitals often changes a share by 10 to 60% of itself, and typically moves a centre by 0.1 eV, or by 0.3 for an early metal's d and 0.7 for a metal's p."}, "notes": ["Our DFT code projects the states on free atoms' orbitals, made orthogonal by Löwdin's method, and our own script averages over energy, so counts and shares are approximate.", "A shell's centre is the mean energy of the middle 80% of its filled states, over all its element's atoms, and its marks are the means around their 10% and 90% points. Its count includes its share of the bonds, so a formally empty shell has one too.", "Energies are from the Fermi level, and states are counted down to −12 eV, or −17 for V 3d, As 4s and As 4p. A shell may have gaps between its marks, so its centre is a mean and needn't be a level. Weight in a distant band can pull a mark far out, and the centre too.", "Densities of states are of both spins, and are converged to about 5%, except beside narrow peaks and in dips. Those at the Fermi level are averaged over about 0.1 eV, so beside a steep edge they take in its tail.", "The rest of the states lies in shells that aren't named, such as most elements' outer s, or in no orbital, as between the atoms. Most metals' empty p shells aren't projected on, so their neighbours' counts and shares take in part of that weight.", "The remaining notes are on the crystal's structure and ground state.", "r²SCAN puts the magnetic metals Cr, Fe and Co too low in energy beside many of their compounds, so one that has been made can seem unstable, most of all where that element is among its competing phases.", "r²SCAN can give a metal moments that are too large, or that the real one lacks, and can choose the wrong order."], "caution": "The crystal's structure or ground state is in some doubt; see the notes after the results.", "structure": {"cell": {"a": 5.543, "b": 3.396, "c": 6.239, "beta": 89.92}, "sites": [["V", "1a", 0, 0, 0], ["Fe", "1a", 0.4919, 0, 0.073], ["Fe", "1b", 0.4935, 0.5, 0.498], ["Fe", "1b", 0.9958, 0.5, 0.5918], ["As", "1a", 0.2089, 0, 0.3711], ["As", "1a", 0.7046, 0, 0.7109], ["As", "1b", 0.2959, 0.5, 0.8592], ["As", "1b", 0.7804, 0.5, 0.2164]], "relaxed_in": "r²SCAN", "starting_structure": "a calculated one from the Open Quantum Materials Database"}, "values": {"filled_shells": {"V 3d": {"electrons_per_atom": 4.0, "centre_eV": -2.01, "lower_mark_eV": -5.6, "upper_mark_eV": -0.5}, "Fe 3d": {"electrons_per_atom": 6.8, "centre_eV": -2.58, "lower_mark_eV": -4.7, "upper_mark_eV": -0.6}, "As 4s": {"electrons_per_atom": 1.7, "centre_eV": -11.88, "lower_mark_eV": -13.4, "upper_mark_eV": -8.0}, "As 4p": {"electrons_per_atom": 3.7, "centre_eV": -4.2, "lower_mark_eV": -6.8, "upper_mark_eV": -1.7}}, "states_at_the_fermi_level_per_eV_per_atom": 0.15, "mean_states_per_eV_per_atom_in_ranges_from_the_fermi_level": {"−1.5 to 0 eV": 0.74, "−0.3 to 0 eV": 0.37, "0 to 0.3 eV": 0.22, "0 to 1.5 eV": 0.74}, "shares_at_the_fermi_level_percent": {"Fe 3d": 65, "V 3d": 15, "As 4p": 14, "As 4s": 2, "the rest": 4}, "states_at_the_fermi_level_per_eV_per_atom_of_its_element": {"V 3d": 0.18, "Fe 3d": 0.25, "As 4s": 0.006, "As 4p": 0.039}}, "ground_state": {"method": "r²SCAN", "program": "our DFT code", "energy_above_hull_meV_per_atom": 29, "magnetic_order": "ferrimagnetic", "kind_of_order_is_decided_in_this_method": false}, "notes_on_the_results": {"notes": ["Within 1.5 eV of the Fermi level the density of states, per eV and atom and averaged over about 0.1 eV, is highest (1.18) at −0.65 eV. It stays above half of that from −1.18 to −0.38 eV. Within 1.5 eV of the Fermi level it is lowest (0.12) at +0.05 eV.", "The remaining notes are on the crystal's structure and ground state.", "The magnetic order is undecided, since the lowest states are too close to rank with confidence."]}, "run_times": {"this_property": ["Our DFT code, r²SCAN single point with density of states (8 atoms, 462 k-points, 2,508-point k-mesh for the density of states, spin-polarised): 1.8 min on 16 vCPUs (AMD EPYC)."]}}